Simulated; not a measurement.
{"formula": "ScAl3C3", "space_group": "P6_3/mmc", "property": "effective masses", "method": {"name": "r²SCAN without spin–orbit coupling or phonons, as the bare bands' conductivity masses, averaged over each edge's carriers at 300 K", "program": "The DFT code and BoltzTraP2 26.3.1"}, "notes": ["A carrier's mass is the harmonic mean over directions.", "The distance to the next band is the least at one k-point, among the states within 0.1 eV of the edge.", "The remaining notes are on the crystal's structure and ground state.", "In an intermetallic compound, boride, carbide or silicide of a transition metal, the gap in r²SCAN can be too wide as well as too narrow."], "caution": "Some of these results are doubtful; see the notes after them.", "structure": {"cell": {"a": 3.346, "c": 16.722}, "sites": [["Sc", "2a", 0, 0, 0], ["Al", "2c", "1/3", "2/3", 0.25], ["Al", "4f", "1/3", "2/3", 0.6295], ["C", "2d", "1/3", "2/3", 0.75], ["C", "4f", "1/3", "2/3", 0.0869]], "relaxed_in": "r²SCAN", "starting_structure": "a measured one from the Crystallography Open Database"}, "values": {"electron_mass_mₑ": 0.4, "electron_masses_by_direction_mₑ": {"in the ab plane": 0.32, "along c": 0.81}, "electron_density_of_states_mass_mₑ": 1.1, "effective_density_of_conduction_states_at_300_K_per_cm3": 3e+19, "conduction_bottom_at": "M", "distance_to_the_next_conduction_band_eV": 0.09, "hole_mass_mₑ": 0.36, "hole_masses_by_direction_mₑ": {"in the ab plane": 1.1, "along c": 0.16}, "hole_density_of_states_mass_mₑ": 0.56, "effective_density_of_valence_states_at_300_K_per_cm3": 1e+19, "valence_top_at": "Γ", "distance_to_the_next_valence_band_eV": 0.28}, "ground_state": {"method": "r²SCAN", "program": "dft", "energy_above_hull_meV_per_atom": 0, "magnetic_order": "none"}, "notes_on_the_results": {"notes": ["The gap of these bands, 0.29 eV, is well under HSE06's with spin–orbit coupling, 0.74, so a light band's mass is probably too light."], "on_the_method": {"known_error": "These bands' gap is far from HSE06's, which our tests don't cover, and a light band's mass can then be off by a factor of two or more."}}, "run_times": {"this_property": ["r²SCAN single point with band energies, 2 runs (14 atoms, 162 k-points): 8 s (bands at 38 k-points) and 9 s (bands at 68 k-points) on 4 vCPUs (Intel Xeon).", "r²SCAN single point with band energies, 4 runs (14 atoms, 162 k-points): from 3 s (bands at 108 k-points) to 6 s (bands at 320 k-points) on 16 vCPUs (AMD EPYC), summing to 17 s.", "BoltzTraP2, band interpolation and Boltzmann transport (14 atoms, 7 bands, 357 irreducible k-points): 32 s on 4 vCPUs (Intel Xeon).", "Together these used 7.8 vCPU-minutes."]}}